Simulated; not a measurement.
{"formula": "Zn3BeSe4", "space_group": "P-43m", "property": "point defect", "of": {"defect": "Se vacancy"}, "method": {"name": "HSE06 supercell at one k-point, with the atoms held where r²SCAN left them after a search in PBEsol, and corrected for its size", "program": "VASP 6.6.1, with our DFT code for the band gap and the permittivities, and pydefect 0.10.1 for the correction", "known_error": "Seven anion vacancies' levels were 0.5 eV from measured ones on average."}, "notes": ["Only the nearest neighbours are listed, so longer bonds may be left out.", "The remaining notes are on the crystal's structure and ground state.", "The gap in r²SCAN is typically 20 to 30% too narrow, by our tests."], "caution": "Some of these results are doubtful; see the notes after them.", "structure": {"cell": {"a": 5.54}, "sites": [["Zn", "3c", 0, 0.5, 0.5], ["Be", "1a", 0, 0, 0], ["Se", "4e", 0.2367, 0.2367, 0.2367]], "relaxed_in": "r²SCAN", "starting_structure": "a calculated one, made by putting other elements into a structure from the Materials Project or the Crystallography Open Database and relaxing it with the learned potential PET-OMat"}, "values": {"host_band_gap_eV": 2.99, "stable_charges": [2, 0, -2], "transition_levels": [{"charges": "+2/0", "above_valence_band_eV": 1.34, "below_conduction_band_eV": 1.64}, {"charges": "0/-2", "above_valence_band_eV": 2.67, "below_conduction_band_eV": 0.32}]}, "ground_state": {"method": "r²SCAN", "program": "our DFT code", "energy_above_hull_meV_per_atom": 17, "magnetic_order": "none"}, "notes_on_the_results": {"notes": ["Charges from +2 to −4 were calculated, in a supercell of 48 atoms whose images lie 9.6 Å apart. There, at one mean-value k-point, away from Γ, VASP relaxed 20 defect structures with PBEsol, and then, with r²SCAN, the best at each charge that the defect held. A relaxation stops, often at its first step in the second functional, once it is predicted to gain under 4 meV more in the first or 8 meV in the second, and that gain is counted. One that runs out of steps may have up to 50 meV left. The size correction (after Kumagai and Oba) uses a static permittivity of 9.0.", "VASP then ran HSE06 on five of the defect's structures and on the perfect cell, with the atoms held. Those are the states that were stable in r²SCAN or might become so, and the hybrid hasn't tested any other charge. The valence-band top is the perfect cell's highest level, moved by r²SCAN's step from its k-point to the true top, and the gap of 3.0 eV is HSE06's by our DFT code.", "As the Fermi level rises through the gap, the defect's charge goes from +2 to 0, then −2. (+2/0) lies 1.34 eV above the valence-band top and 1.64 eV below the conduction-band bottom. It takes more than one electron at once (negative U), and there the charge +1 lies 0.48 eV higher. (0/−2) lies 2.67 eV above the valence-band top and 0.32 eV below the conduction-band bottom. It takes more than one electron at once (negative U), and there the charge −1 lies 0.27 eV higher.", "Counting from the valence-band top, the study from r²SCAN's energies, in the same gap, has (+2/0) at 1.25 eV; (0/−2) at 2.54 eV.", "At a charge of +2, its nearest Be (at first 2.27 Å away) moves about 0.6 Å outwards, and its 3 nearest Zn (at first 2.44 Å away) move about 0.55 Å outwards. At a charge of 0, its nearest Be (at first 2.27 Å away) moves about 0.6 Å outwards, and its 3 nearest Zn (at first 2.44 Å away) move about 0.55 Å inwards. At a charge of −2, one Zn atom nearby moves 1.6 Å towards the site, and then has 1 Be at 2.29 Å and 2 Zn at 2.85 to 2.91 Å.", "HSE06 often makes so wide a gap too narrow, by a few tenths of an eV or, in the widest, by over 2 eV, so levels may lie further from one edge or both than is given, and one just inside the true gap may be missed."]}, "run_times": {"this_property": ["Our DFT code, r²SCAN single point (8 atoms, 54 k-points): 6 s on 4 vCPUs (AMD EPYC).", "Our DFT code, HSE06 single point (8 atoms, 54 k-points): 13 s on 16 vCPUs (AMD EPYC).", "Our DFT code, r²SCAN single point with band energies (8 atoms, 108 k-points, bands at 4 k-points): 8 s on 4 vCPUs (AMD EPYC).", "Our DFT code, r²SCAN DFPT Γ-point phonons, permittivity and Born charges with their ground state (8 atoms, 5×5×5 k-mesh, further k-points of its own for the field's response): 22 s on 16 vCPUs (AMD EPYC).", "pydefect, finite-size charge corrections, 26 runs: 2 to 4 s each on 4 vCPUs, summing to 64 s.", "Its runs, timed or not, include those on the perfect crystal, and the semilocal search for the defect's structures."]}}